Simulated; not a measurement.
{"formula": "Mg3Hf2TaN6", "space_group": "C2/m", "property": "orbital make-up of the electronic states", "method": {"name": "r²SCAN, with Löwdin's projections of the states", "program": "our DFT code", "known_error": "In our tests on 61 crystals, our DFT code and VASP agreed within 0.05 eV on a centre and 1 point on a share nine times in ten, but another choice of orbitals often changes a share by 10 to 60% of itself, and typically moves a centre by 0.1 eV, or by 0.3 for an early metal's d and 0.7 for a metal's p."}, "notes": ["Our DFT code projects the states on free atoms' orbitals, made orthogonal by Löwdin's method, and our own script averages over energy, so counts and shares are approximate.", "A shell's centre is the mean energy of the middle 80% of its filled states, over all its element's atoms, and its marks are the means around their 10% and 90% points. Its count includes its share of the bonds, so a formally empty shell has one too.", "What a shell has below the lowest energy that is counted, as in the 2s bands of N, O and F, is left out, so its count can be short.", "Energies are from the Fermi level, and states are counted down to −12 eV. A shell may have gaps between its marks, so its centre is a mean and needn't be a level. Weight in a distant band can pull a mark far out, and the centre too.", "Densities of states are of both spins, and are converged to about 5%, except beside narrow peaks and in dips. Those at the Fermi level are averaged over about 0.1 eV, so beside a steep edge they take in its tail.", "The rest of the states lies in shells that aren't named, such as most elements' outer s, or in no orbital, as between the atoms. Most metals' empty p shells aren't projected on, so their neighbours' counts and shares take in part of that weight.", "These states are calculated without spin–orbit coupling, which would split Hf 5d and Ta 5d."], "structure": {"cell": {"a": 13.662, "b": 3.132, "c": 6.279, "beta": 103.21}, "sites": [["Mg", "2a", 0, 0, 0], ["Mg", "4i", 0.334, 0, 0.6681], ["Hf", "4i", 0.334, 0, 0.1673], ["Ta", "2c", 0, 0, 0.5], ["N", "4i", 0.1609, 0, 0.5829], ["N", "4i", 0.1681, 0, 0.0777], ["N", "4i", 0.4993, 0, 0.261]], "relaxed_in": "r²SCAN", "starting_structure": "a calculated one from the Alexandria database"}, "values": {"filled_shells": {"Hf 5d": {"electrons_per_atom": 2.1, "centre_eV": -5.35, "lower_mark_eV": -7.3, "upper_mark_eV": -2.8}, "Ta 5d": {"electrons_per_atom": 2.9, "centre_eV": -5.31, "lower_mark_eV": -7.5, "upper_mark_eV": -0.9}, "N 2p": {"electrons_per_atom": 4.5, "centre_eV": -4.8, "lower_mark_eV": -7.0, "upper_mark_eV": -3.0}}, "states_at_the_fermi_level_per_eV_per_atom": 0.15, "mean_states_per_eV_per_atom_in_ranges_from_the_fermi_level": {"−1.5 to 0 eV": 0.056, "−0.3 to 0 eV": 0.13, "0 to 0.3 eV": 0.18, "0 to 1.5 eV": 0.26}, "shares_at_the_fermi_level_percent": {"Ta 5d": 42, "Hf 5d": 25, "N 2p": 25, "the rest": 8}, "states_at_the_fermi_level_per_eV_per_atom_of_its_element": {"Hf 5d": 0.23, "Ta 5d": 0.75, "N 2p": 0.075}}, "ground_state": {"method": "r²SCAN", "program": "our DFT code", "energy_above_hull_meV_per_atom": 50, "magnetic_order": "none"}, "notes_on_the_results": {"notes": ["Within 1.5 eV of the Fermi level the density of states, per eV and atom and averaged over about 0.1 eV, is highest (0.40) at +1.45 eV. Unaveraged, it is under 0.002, as in a gap or a very light band, from about −2.14 to −1.09 eV.", "The remaining notes are on the crystal's structure and ground state.", "The ground state's Fermi level lies about 1.1 eV above a gap of about 1.0 eV, with 1 electron between them for every 12 atoms."]}, "run_times": {"this_property": ["Our DFT code, r²SCAN single point with density of states (12 atoms, 864 k-points, 4,851-point k-mesh for the density of states): 72 s on 16 vCPUs (AMD EPYC)."]}}